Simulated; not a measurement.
{"formula": "SnNb3S6", "space_group": "P6_322", "property": "phonon-limited electrical resistivity", "method": {"name": "Harmonic phonons and their coupling to the electrons by linear response in PBEsol, with spin–orbit coupling, and then the Boltzmann equation, whose result our own script scales to the converged plasma energy", "program": "dft", "known_error": "In our tests on 16 heavy metals it gave 0.6 to 1.3 times the measured resistivities, and typically 0.85 times."}, "notes": ["The mesh of phonons stands for a supercell 12 Å wide. The electrons' smearing of 0.4 eV, with which the phonons were calculated, can hide a weak charge-density wave. For the sums over the Fermi surface, the phonons and their coupling were interpolated onto a much denser mesh.", "The resistivity that is given without an axis is the inverse of the conductivity's mean over directions, the mean free path is a mean too, and the plasma energy a root mean square.", "In our tests on 19 superconductors, which were without spin–orbit coupling, λ in PBEsol missed the value inferred from experiment by a factor of 1.4 on average.", "It's in PBEsol since we don't run r²SCAN's linear response with spin–orbit coupling."], "caution": "Some of these results are doubtful; see the notes after them.", "values": {"resistivity_300K_microohm_cm": 55, "resistivity_by_axis_300K_microohm_cm": {"a": 38, "c": 520}, "resistivity_rise_300K_percent_per_K": 0.39, "resistivity_77K_microohm_cm": 6.3, "resistivity_of_8nm_wire_along_best_of_three_axes_300K_microohm_cm": 59, "current_weighted_mean_free_path_300K_nm": 6.5, "drude_lifetime_300K_fs": 17, "electronic_thermal_conductivity_by_wiedemann_franz_300K_W_per_m_K": 13, "plasma_energy_eV": 2.3, "plasma_energy_by_axis_eV": {"a": 2.7, "c": 0.77}, "root_mean_square_fermi_speed_1e6_m_per_s": 0.37, "states_of_both_spins_at_fermi_level_per_eV_per_atom": 0.29, "electron_phonon_coupling_lambda": 0.27, "transport_electron_phonon_coupling": 0.27, "phonon_energy_below_which_half_of_the_transport_coupling_lies_meV": 22, "phonon_energy_below_which_half_of_the_resistivity_at_77K_lies_meV": 20}, "structure": {"cell": {"a": 5.827, "c": 14.481}, "sites": [["Sn", "2c", "1/3", "2/3", 0.25], ["Nb", "2a", 0, 0, 0], ["Nb", "4f", "1/3", "2/3", 0.5012], ["S", "12i", -0.0003, 0.3325, 0.6072]], "relaxed_in": "r²SCAN", "starting_structure": "a calculated one from the Materials Project"}, "ground_state": {"method": "r²SCAN", "program": "dft", "energy_above_hull_meV_per_atom": 0, "magnetic_order": "none"}, "notes_on_the_results": {"notes": ["The values aren't for the structure given, but for the one to which it relaxes again in PBEsol without spin–orbit coupling, where its volume is 3.2% smaller.", "In μΩ cm, the resistivity is 1207 times the transport coupling, λ_tr, over the square of the plasma energy in eV, times 0.91 for how fully 300 K excites the phonons, and times 0.99 for the rest: the current favours the states that scatter least, and the bands change within kT of the Fermi level. The rise with temperature and the value at 77 K are by Ziman's formula, which at 77 K lay 10 to 80% above the full Boltzmann equation in our tests.", "The wire is a square one along a, the best of three directions at right angles, whose walls scatter every electron diffusely. Wires in other directions may differ: in our two tests on cubic metals, they gave up to 7% more in NiAl, and about twice as much in ReO₃.", "The mean free path isn't scaled to the converged plasma energy, and its convergence with the mesh for the Fermi surface wasn't checked. With an eighth of the points on the mesh for the Fermi surface, the resistivity comes out within 1%, and the wire's differs by under 1%. The full mesh's density of states is within 3% of the converged one. The phonons' own mesh wasn't refined. At q = (0, 0, 0.5) and q = (0.5, 0, 0.5) in the reciprocal axes of the cell that is given, where a distortion would double the primitive cell, the phonons are merely interpolated, so an instability there could be missed."]}, "run_times": {"this_property": ["PBEsol single point, 2 runs (20 atoms): 8 s (32 k-points) and 38 s (324 k-points) on 4 vCPUs (AMD EPYC).", "PBEsol relaxation (20 atoms, 147 k-points, 6 steps): 11 s on 16 vCPUs (AMD EPYC).", "PBEsol+SOC DFPT electron–phonon coupling with its ground state, Boltzmann resistivity and Eliashberg equations (20 atoms, 108 k-points, 4-point q-mesh, 2,048-point fine k- and q-mesh): 2.4 h on 60 vCPUs (Intel Xeon).", "Together these used 147 vCPU-hours."]}}